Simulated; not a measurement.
{"formula": "KTlZrS3", "space_group": "P2_1/m", "property": "refractive index and optical absorption", "method": {"name": "r²SCAN+rVV10 by independent particles, moved to HSE06's gap, without excitons, local fields, phonons or spin–orbit coupling", "program": "dft", "known_error": "In our tests on 54 crystals with direct gaps over 1.2 eV, it missed the refractive index measured below the gap by 3% on average, while Abbe numbers were about a quarter too high, and absorption near the edge was often only half the measured."}, "notes": ["If p, d or f levels of Tl form a band edge, spin–orbit coupling mixes them, which can brighten a weak or forbidden transition, though not one that parity forbids, and can shrink the spread between polarisations.", "The onsets share the error of HSE06's gap. In our tests on 150 semiconductors to which it gave 1 to 4 eV, HSE06 missed the measured gap by 0.3 eV on average, and was up to about 1 eV too narrow in ionic ones.", "Coordinates of k are in the reciprocal axes of the conventional cell.", "The remaining notes are on the crystal's structure and ground state.", "The gap in r²SCAN+rVV10 is typically 20 to 30% too narrow, by our tests."], "caution": "Some of these results are doubtful; see the notes after them.", "structure": {"cell": {"a": 7.824, "b": 3.808, "c": 10.148, "beta": 96.46}, "sites": [["K", "2e", 0.2452, 0.25, 0.4729], ["Tl", "2e", 0.9502, 0.25, 0.8497], ["Zr", "2e", 0.5887, 0.25, 0.1703], ["S", "2e", 0.3161, 0.25, 0.9819], ["S", "2e", 0.5515, 0.25, 0.7073], ["S", "2e", 0.8679, 0.25, 0.3083]], "relaxed_in": "r²SCAN+rVV10", "starting_structure": "a calculated one, made by putting other elements into a structure from the Materials Project or the Crystallography Open Database and relaxing it with the learned potential PET-OMat"}, "values": {"refractive_index_at_long_wavelengths": 2.65, "electronic_permittivity": 7.03, "refractive_index_at_589_nm": 3.01, "refractive_index_at_589_nm_by_polarisation": {"nearly perpendicular to the ab plane": 2.76, "along b": 3.09, "at 4° from a": 3.16}, "birefringence_at_long_wavelengths": 0.263, "birefringence_at_589_nm": 0.402, "abbe_number": null, "onset_of_direct_absorption_at_1_per_μm_eV": 1.97, "onset_above_band_gap_eV": 0.27, "onset_of_direct_absorption_at_10_per_μm_eV": 2.7, "direct_absorption_at_589_nm_per_μm": 2.2, "efficiency_of_an_ideal_solar_cell_0.5_μm_thick_by_direct_absorption_percent": 20.1}, "ground_state": {"method": "r²SCAN+rVV10", "program": "dft", "energy_above_hull_meV_per_atom": 0, "magnetic_order": "none"}, "notes_on_the_results": {"notes": ["Every transition is moved up by 0.43 eV, which makes the least direct gap 1.77 eV, as in HSE06. The band gap in HSE06 is 1.69 eV, and without phonons nothing is absorbed between the two.", "The transition across r²SCAN+rVV10's least direct gap, at the zone-boundary point k = (0.5, 0, 0), is forbidden or nearly so: its Kane energy 2|p|²/m is under 0.01 eV. The first transition at that point whose mean Kane energy is 1 eV or more lies 1.42 eV higher.", "Some polarisation reaches 1 per μm at 1.90 eV, and at 2.56 eV all of them do, a spread of 0.65 eV. The first polarisation lies along b and the last at 46° from a, 90° apart.", "Up to 9 eV, the mean ε₂, smoothed by 0.1 eV, has peaks of 8.2 at 3.7 eV and 9.5 at 5.9 eV.", "Light of 589 nm lies above the direct gap, so the index there is the real part of a complex one, which we haven't tested and which can change fast with the wavelength. The mean index rises by 0.3998 from 656 to 486 nm, for an Abbe number of 5.0, which doesn't count, since the crystal absorbs at or near those wavelengths.", "Sunlight (AM1.5G) offers 22.7 mA/cm² above the band gap of 1.69 eV, of which a film 500 nm thick on a mirror, with no reflection at its front, absorbs 15.8 by direct transitions. With only the radiative loss of a perfect absorber with that gap, a film's efficiency would be 20.1%."]}, "run_times": {"this_property": ["HSE06 single point with band energies (12 atoms, 70 k-points, bands at 7 k-points): 34 s on 16 vCPUs (AMD EPYC).", "r²SCAN+rVV10 single point with independent-particle optics (12 atoms, 60 k-points, 30-point k-mesh for the optics, 117 bands, k·p interpolation between the k-points): 78 s on 4 vCPUs (Intel Xeon).", "r²SCAN+rVV10 single point with independent-particle optics (12 atoms, 60 k-points, 1 k-point for the optics, 29 empty bands): 48 s on 4 vCPUs (Intel Xeon).", "Together these used 17 vCPU-minutes."]}}